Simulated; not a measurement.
{"formula": "TiVWCr", "space_group": "F-43m", "property": "plasma frequency and Fermi velocity", "method": {"name": "r²SCAN", "program": "The DFT code and BoltzTraP2 26.3.1", "known_error": "In our tests on 28 metals, its plasma frequencies missed the measured ones by 13% in the median and were mostly too high, most of all in the magnets Fe and FeSn, at 1.7 and 2.6 times the measured."}, "notes": ["BoltzTraP2 interpolated the bands from 208 irreducible k-points. The sums over the Fermi surface are at 300 K, without spin–orbit coupling, averaged over magnetic domains. The plasma frequency is Drude's, unscreened. All electrons are taken to have one mean free path λ, which isn't calculated. Correlations that make electrons heavier are left out.", "These are the figures of the magnetic order that is given, and can change much with that order.", "The remaining notes are on the crystal's structure and ground state.", "r²SCAN puts the magnetic metals Cr, Fe and Co too low in energy beside many of their compounds, so one that has been made can seem unstable, most of all where that element is among its competing phases.", "r²SCAN can give a metal moments that are too large, or that the real one lacks, and can choose the wrong order."], "caution": "The crystal's structure or ground state is in some doubt; see the notes after the results.", "structure": {"cell": {"a": 6.119}, "sites": [["Ti", "4a", 0, 0, 0], ["V", "4c", 0.25, 0.25, 0.25], ["W", "4b", 0.5, 0.5, 0.5], ["Cr", "4d", 0.75, 0.75, 0.75]], "relaxed_in": "r²SCAN", "starting_structure": "a calculated one from the Alexandria database"}, "values": {"plasma_frequency_eV": 4.35, "rms_fermi_velocity_1e5_m_per_s": 3.44, "resistivity_times_mean_free_path_1e-16_ohm_m2": 9.71}, "ground_state": {"method": "r²SCAN", "program": "dft", "energy_above_hull_meV_per_atom": 100, "magnetic_order": "antiferromagnetic"}, "notes_on_the_results": {"notes": ["On their own k-mesh, these sums have 0.88 states per eV and atom at the Fermi level.", "The remaining notes are on the crystal's structure and ground state.", "In its magnetic order, a distortion strains the crystal by up to 0.9% and shifts atoms by up to 0.02 Å, which is averaged out in the structure that is given."]}, "run_times": {"this_property": ["r²SCAN single point with band energies, 3 runs (8 atoms, 864 k-points, spin-polarised): from 15 s (bands at 98 k-points) to 32 s (bands at 320 k-points) on 16 vCPUs (AMD EPYC), summing to 67 s.", "BoltzTraP2, band interpolation and Boltzmann transport, 2 runs (8 atoms, 14 bands): 8 s (208 irreducible k-points) and 9 s (98 irreducible k-points) on 4 vCPUs (Intel Xeon).", "Together these used 19 vCPU-minutes."]}}